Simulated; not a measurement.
{"formula": "Y2Ir4SnGe3", "space_group": "P-4m2", "property": "relaxed structure and formation energy", "method": {"name": "r²SCAN", "program": "our DFT code", "known_error": "On alloys and other crystals with few anions or none in our tests, it missed measured formation enthalpies by 0.05 eV per atom and volumes by 1.5% on average. Its competing phases and elements may have used any of our builds. Put on one zero, their energies agreed within 0.13 meV per atom in nine of ten, but about one magnetic run in fifty ended in another state."}, "notes": ["A learned potential took the relaxation's first steps, and DFT finished it. No distortion of lower symmetry was looked for, except any that an order of spins or orbitals brings, so the crystal may be unstable against one.", "The values with spin–orbit coupling rest on a further run, with no atom moved. All the others leave it out. In our tests on six compounds, our DFT code and VASP differed by 0.01 eV per atom on average in the coupling's effect on the formation energy.", "The hull is built from a list of measured and predicted phases of these elements, in the same method. Most of those were relaxed by a learned potential and then loosely by DFT, which in a few left the potential's cell as it was.", "In our tests the cohesive energies of 22 transition metals missed by 0.4 eV per atom on average, and a compound carries its elements' errors in proportion.", "The states at the Fermi level are averaged over about 0.1 eV.", "A label such as Ir1 counts that element's sites, in the structure's order.", "The formation energy is relative to hcp Y (ferromagnetic in r²SCAN, unlike the real metal; the moments lower that metal by about 40 meV per Y atom), fcc Ir, grey Sn and diamond Ge.", "Our list of phases has no other structure of this formula, so none was compared.", "r²SCAN puts grey tin, the reference for Sn, about 0.1 eV per atom too far below white tin, the metal (against the real difference in Mehl et al., arXiv:2010.07168). So a metal's formation energy can be about 0.1 eV too high for each Sn atom, as our fit to measured intermetallics also finds, with a wide scatter. That changes its energy above the hull only where elemental Sn is a competing phase."], "values": {"formation_energy_eV_per_atom": -0.766, "energy_above_hull_meV_per_atom": 80, "cohesive_energy_eV_per_atom": 5.93, "band_gap_eV": 0.0, "states_at_fermi_level_per_eV_per_atom": 0.45, "unenhanced_sommerfeld_coefficient_mJ_per_K2_per_mol_of_atoms": 1.05, "density_g_per_cm3": 11.55, "volume_Å3_per_atom": 18.44, "magnetic_order": "none", "formation_energy_with_spin_orbit_eV_per_atom": -0.751, "band_gap_with_spin_orbit_eV": 0.0, "states_at_fermi_level_with_spin_orbit_per_eV_per_atom": 0.46, "dimensions_of_bonding": 3, "is_polar": false, "nearest_neighbours_Å": {"Ir–Ge": 2.39, "Ir–Sn": 2.59, "Y–Ge": 3.19}, "neighbours": {"Y": "6 Ge (4 at 3.19 and 2 at 3.44 Å), 8 Ir (4 at 3.20 and 4 at 3.28 Å) and 2 Sn at 3.44 Å [1 more Ge at 3.87 Å]", "Ir1 and Ir2": "4 Ge at 2.49 Å, 4 Ir at 2.96 Å and 4 Y at 3.28 Å", "Ir3": "3 Ge (1 at 2.39 and 2 at 2.59 Å), 2 Sn at 2.59 Å and 4 Y at 3.20 Å", "Sn": "4 Ir at 2.59 Å, 4 Ge at 2.96 Å and 4 Y at 3.44 Å [distorted cuboctahedron]", "Ge1": "4 Ir at 2.59 Å, 4 Sn at 2.96 Å and 4 Y at 3.44 Å [distorted cuboctahedron]", "Ge2": "5 Ir (1 at 2.39 and 4 at 2.49 Å) and 4 Y at 3.19 Å"}, "shortest_distances_of_other_pairs_Å": {"Ge–Ge": 3.99}, "lowest_mixture_of_other_formulas": [{"formula": "Y4Ir7Ge6", "space_group": "Im-3m", "share_of_atoms": 0.85, "formation_energy_eV_per_atom": -0.942, "structure_is_by_analogy": true}, {"formula": "IrSn2", "space_group": "Fm-3m", "share_of_atoms": 0.15, "formation_energy_eV_per_atom": -0.298, "structure_is_from": "the Materials Project"}], "energy_above_that_mixture_meV_per_atom": 80}, "structure": {"cell": {"a": 4.188, "c": 10.516}, "sites": [["Y", "2g", 0, 0.5, 0.2402], ["Ir", "1a", 0, 0, 0], ["Ir", "1b", 0.5, 0.5, 0], ["Ir", "2g", 0, 0.5, 0.645], ["Sn", "1c", 0.5, 0.5, 0.5], ["Ge", "1d", 0, 0, 0.5], ["Ge", "2g", 0, 0.5, 0.8727]], "relaxed_in": "r²SCAN", "before_relaxation": {"source": "a calculated one from the Alexandria database", "space_group": "P-4m2", "cell": {"a": 4.227, "c": 10.576}, "sites": [["Y", "2g", 0, 0.5, 0.2397], ["Ir", "1a", 0, 0, 0], ["Ir", "1b", 0.5, 0.5, 0], ["Ir", "2g", 0, 0.5, 0.644], ["Sn", "1c", 0.5, 0.5, 0.5], ["Ge", "1d", 0, 0, 0.5], ["Ge", "2g", 0, 0.5, 0.872]]}}, "notes_on_the_results": {"notes": ["No lower state came from starting with parallel or opposed spins."]}, "run_times": {"relaxation_and_ground_state": ["The learned potential PET-MAD, first guess at the structure, which DFT may not use (10 atoms): 19 s on 4 vCPUs (AMD EPYC).", "Our DFT code, r²SCAN single point, 8 runs (10 atoms): from 16 s (196 k-points, spin-polarised, light settings) to 37 s (64 k-points, spin-polarised) on 4 vCPUs, summing to 3.4 min.", "Our DFT code, r²SCAN single point, 4 runs (20 atoms, spin-polarised, light settings): from 14 s (98 k-points) to 73 s (108 k-points) on 16 vCPUs, summing to 2.7 min.", "Our DFT code, r²SCAN relaxation (10 atoms, 196 k-points, 6 steps): 18 s on 4 vCPUs (AMD EPYC).", "Our DFT code, r²SCAN single point with band energies (10 atoms, 256 k-points, bands at 126 k-points): 27 s on 16 vCPUs (Intel Xeon).", "Our DFT code, r²SCAN single point with density of states (10 atoms, 147 k-points, 1,176-point k-mesh for the density of states): 67 s on 4 vCPUs (Intel Xeon).", "Our DFT code, r²SCAN+SOC single point with density of states (10 atoms, 147 k-points, 1,176-point k-mesh for the density of states): 52 s on 16 vCPUs (Intel Xeon).", "Together these used 85 vCPU-minutes."]}}